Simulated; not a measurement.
{"subject": "A step of wet etching: the Si–H bond of SiF₃–H, attacked in water by H₂O₂ with HCl, as an oxidant, with 3 further water molecules", "context": "The molecule can be a dissolved product of etching. The etchant is met in the SC-2 clean. Clusters and etchants are crossed systematically, so this needn't be a workable etch, and one step's rate isn't a film's etch rate.", "cluster_smiles": "F[Si:1](F)(F)[H:2]", "etchant_smiles": "[OH:3][OH:4].Cl", "numbered_atoms": "1 is the centre, 2 leaves it, and 3 or an atom like it attacks, and parts from 4. Protons on N, O, S and halogens are free to move, so the names are of the starting forms.", "total_charge": 0, "method": {"search": "A learned potential (OrbMol-v2), with a correction for the solvent that we fitted to DFT, searched at random for the complexes, intermediates and saddles, with protons passing directly or by way of the other molecules. It kept only paths on which the named etchant breaks the named bond, though a water may bind the centre too, and which leave the cluster's other bonds whole. So an attack by another of the molecules, on another bond or on a capping group may be faster. Most of that search ran on a quicker network that we taught to copy the potential, which then refined the lowest. All structures are closed shells, so no path by way of radicals, or of the solid's own electrons and holes, was searched.", "structures_and_vibrations": "B3LYP-D4 in PySCF, in a C-PCM continuum of water with SMD's radii (but at least 2 Å for metals), then converged the lowest candidates, followed each saddle downhill to both its ends by relaxations in short steps, and gave the vibrations, by differences of its forces. Its basis is def2-SVP on H to F, and def2-TZVP on heavier atoms without the main groups' f functions, with diffuse functions on N, chalcogens and halogens. Every structure, vibration and energy here is from DFT or beyond. ", "energies": "Final energies are single points by PySCF, in the def2-TZVPD basis with density fitting, in SMD's continuum of water at 25 °C, with SMD18's radii for Br and I and at least 2 Å for each metal. Elements past Kr have def2's scalar-relativistic core potentials, and there is no other relativity, no spin–orbit coupling and no counterpoise correction. The second continuum is C-PCM, with 1.2 times the van der Waals radii (1.32 Å for H, and at least 2.4 Å for metals) and no surface tensions. The values in a vacuum are on the same structures. There most ions with two or more negative charges don't bind their last electrons, which only the basis holds in. CCSD(T) is a composite estimate of its basis limit in a vacuum, with ωB97M-V's solvation energy added: Hartree–Fock in quadruple zeta, MP2's correlation extrapolated from triple and quadruple zeta (both by PySCF), and Psi4's DLPNO-CCSD(T) less its local MP2 in triple zeta, with its normal cut-offs, but for a tight one on pairs and looser ones on triples. The bases are jun-cc-pV(n+d)Z for H, B to F and Al to Cl, cc-pwCVnZ for the d block, and aug-cc-pwCVnZ less its highest diffuse shell for the heavier p block, with core potentials from Cu on. The d block's outer cores and the heavier p block's d shells are correlated, and other cores are frozen. On 14 small reactions of ours, the local approximation was 0.014 eV (0.6% of their mean size) from canonical CCSD(T) on average, and at most 0.04 eV (3%), and bound every complex a little too weakly.", "charges_and_bond_orders": "Charges, Wiberg's bond orders (both in intrinsic atomic orbitals) and frontier levels are ωB97M-V's in SMD. Atoms are numbered by their lines in that point's own structure, and angles are in degrees.", "free_energies": "A free energy adds to each method's energy the zero-point and thermal terms of a rigid rotor and harmonic oscillator, with Grimme's free-rotor entropy for soft modes, at 1 mol/L. Each state is the lowest arrangement that was found for it, with no symmetry number or entropy of conformers, so values are for one bond. Changes of conformer and of hydrogen bonds, the moves of protons away from an intermediate's centre or within the reactants' and products' complexes, and a metal's uptake of water are all taken to be fast.", "barriers_and_rates": "The barrier is the largest rise in free energy along the path, from the separate reactants, their complex, or any intermediate that is reached before that rise's top. B3LYP-D4, with estimated thermal terms, judges which minima off the path are so reached. But where such a minimum seemed deep enough to raise the barrier, and its way in lay within about 30 kJ/mol of that top, ωB97M-V at 25 °C settles it for all methods. Every method's barrier is along the path that is lowest by ωB97M-V, which needn't be its own lowest. Rates are Eyring's, with no tunnelling or recrossing. The continuum is that of pure water at 25 °C at every temperature, which is a rough stand-in for a hot or concentrated bath, and its own entropy is counted in the energy. Bringing molecules together costs a gas's entropy here, so a barrier from the separate reactants probably grows too fast with temperature, by roughly 15 kJ/mol in 100 K, and these rates give no reliable activation energy."}, "known_errors": "These calculations missed their check against measurements, in every method. On 31 measured rates of molecules in water, ωB97M-V's barriers are 13 kJ/mol (17%) off on average, which is over a hundredfold in rate. It orders 49 of 53 clearly different pairs of molecules' rates rightly, but its differences are about as far off as the measured ones are large. Against 19 etch rates of Si, Ge and their compounds, each taken as one site's barrier, it's 27 kJ/mol (30%) off, and orders only 16 of 21 clear pairs rightly, so it doesn't predict selectivities. Its 22 activation energies are 30 kJ/mol (51%) too low on average. No molecule tested an oxidation, fluoride's attack on Si, or any bond of Si or Ge but Si–O, and nothing tested HfO₂, ZrO₂, a low-k film or any III–V compound but AlN. For Si–Si and Si–H bonds, ωB97M-V's barriers are 4 kJ/mol (5%) off on average against five etch rates of silicon, in baths with no oxidant. In our oxidations by peroxides, ωB97M-V is on average 14 kJ/mol (about 12% of the barrier) above CCSD(T) at 100 highest saddles whose O–O is over 1.7 Å, by up to 49, but on average level with it at 292 shorter ones. So a barrier with a long O–O is probably too high, and its choice between two mechanisms with unlike O–O lengths is unreliable. The products' complex is the lowest oxidised form that was found, which may lie further steps beyond the last saddle. In our own tests, three new searches in place of the one, with an earlier and less thorough way of following them up, moved 102 barriers by 4 kJ/mol (6%) on average, 13 of them by over 10, and by at most 26. Converging and vibrating the structures again in a triple-zeta basis on every atom moved 21 smaller cases' barriers by 1.2 kJ/mol (1.4%) on average, and by at most 4. The forces leave out the grid's response. Adding it, on a finer grid, moved 34 structures' free energies by 0.3 kJ/mol on average (0.4% of a typical barrier), and by at most 3.", "separate_reactants": {"about": "The zero of every level is the cluster alone at 1 mol/L, and the etchant together with its waters at 1 mol/L, each in the continuum. That leaves out the coming together of Cl⁻, H₃O⁺ and H₂O₂ from a dilute bath, whose free energy is +42 kJ/mol by ωB97M-V at 1 mol/L, from three waters round each.", "cluster": {"centre": "Si2", "centre's_charge": 1.9, "centre's_neighbours": [{"atoms": "Si2–H5", "group": "H, which leaves", "length_ang": 1.453, "bond_order": 0.87, "charge": -0.18}, {"atoms": "Si2–F1", "group": "F", "length_ang": 1.59, "bond_order": 0.66, "charge": -0.57, "hydrogen_bonds_accepted": 0, "angle_from_the_leaving_atom": 112}, {"atoms": "Si2–F3", "group": "F", "length_ang": 1.59, "bond_order": 0.66, "charge": -0.57, "hydrogen_bonds_accepted": 0, "angle_from_the_leaving_atom": 112}, {"atoms": "Si2–F4", "group": "F", "length_ang": 1.59, "bond_order": 0.66, "charge": -0.57, "hydrogen_bonds_accepted": 0, "angle_from_the_leaving_atom": 112}], "highest_filled_eV": -13.462, "lowest_empty_eV": 1.014}, "etchant_with_its_waters": {"molecules": "H₂O₂ + Cl⁻ + H₃O⁺ + 2 H₂O", "highest_filled_eV": -9.955}}, "mechanism": "oxidation in several steps", "lowest_path_found": [{"point": "the reactants' complex", "molecules": "SiHF₃ + H₂O₂ + Cl⁻ + H₃O⁺ + 2 H₂O", "free_energy_at_25_C_kJ_per_mol": {"ωB97M-V": 25.8, "PBE0-D3(BJ)": 31.4, "r²SCAN-D4": 28.3, "LC-ωPBE-D3(BJ)": 29.4, "CCSD(T)": 28.5, "ωB97M-V in C-PCM": 27.5}, "energy_without_thermal_terms_by_ωB97M-V_kJ_per_mol": -19.7, "centre": "Si2", "centre's_charge": 1.83, "centre's_neighbours": [{"atoms": "Si2–H5", "group": "H, which leaves", "length_ang": 1.446, "bond_order": 0.86, "charge": -0.18}, {"atoms": "Si2–F1", "group": "F", "length_ang": 1.601, "bond_order": 0.64, "charge": -0.58, "hydrogen_bonds_accepted": 0, "angle_from_the_leaving_atom": 113}, {"atoms": "Si2–F3", "group": "F", "length_ang": 1.596, "bond_order": 0.64, "charge": -0.57, "hydrogen_bonds_accepted": 0, "angle_from_the_leaving_atom": 120}, {"atoms": "Si2–F4", "group": "F", "length_ang": 1.608, "bond_order": 0.63, "charge": -0.59, "hydrogen_bonds_accepted": 0, "angle_from_the_leaving_atom": 109}]}, {"point": "saddle 1", "what": "Between the two ends of its descents, Si2–O6 forms and H15 moves from O6 to O9.", "unstable_mode_per_cm": "205i", "that_mode_mostly_changes": ["O9–H15", "O6–H15"], "free_energy_at_25_C_kJ_per_mol": {"ωB97M-V": 39.5, "PBE0-D3(BJ)": 38.1, "r²SCAN-D4": 30.9, "LC-ωPBE-D3(BJ)": 37.3, "CCSD(T)": 46.4, "ωB97M-V in C-PCM": 48.6}, "energy_without_thermal_terms_by_ωB97M-V_kJ_per_mol": -5.8, "note": "By ωB97M-V, with the thermal terms, it lies under a neighbouring minimum, and so is no barrier from that side.", "centre": "Si2", "centre's_charge": 1.79, "centre's_neighbours": [{"atoms": "Si2–H5", "group": "H, which leaves", "length_ang": 1.458, "bond_order": 0.84, "charge": -0.21}, {"atoms": "Si2–F1", "group": "F", "length_ang": 1.618, "bond_order": 0.62, "charge": -0.59, "hydrogen_bonds_accepted": 0, "angle_from_the_leaving_atom": 120}, {"atoms": "Si2–F3", "group": "F", "length_ang": 1.624, "bond_order": 0.6, "charge": -0.58, "hydrogen_bonds_accepted": 0, "angle_from_the_leaving_atom": 123}, {"atoms": "Si2–F4", "group": "F", "length_ang": 1.647, "bond_order": 0.57, "charge": -0.62, "hydrogen_bonds_accepted": 0, "angle_from_the_leaving_atom": 98}, {"atoms": "Si2–O6", "group": "OH(O)", "length_ang": 2.014, "bond_order": 0.33, "charge": -0.39, "hydrogen_bonds_accepted": 1, "angle_from_the_leaving_atom": 84}], "other_changing_bonds": [{"atoms": "O6–H15", "length_ang": 1.148, "bond_order": 0.48}, {"atoms": "O9–H15", "length_ang": 1.28, "bond_order": 0.35}]}, {"point": "intermediate 1", "what": "an adduct", "molecules": "SiH₂O₂F₃⁻ + Cl⁻ + 2 H₃O⁺ + H₂O", "free_energy_at_25_C_kJ_per_mol": {"ωB97M-V": 43.2, "PBE0-D3(BJ)": 42.6, "r²SCAN-D4": 33.5, "LC-ωPBE-D3(BJ)": 45.0, "CCSD(T)": 50.5, "ωB97M-V in C-PCM": 61.8}, "energy_without_thermal_terms_by_ωB97M-V_kJ_per_mol": -16.5, "centre": "Si2", "centre's_charge": 1.78, "centre's_neighbours": [{"atoms": "Si2–H5", "group": "H, which leaves", "length_ang": 1.476, "bond_order": 0.81, "charge": -0.24}, {"atoms": "Si2–F1", "group": "F", "length_ang": 1.631, "bond_order": 0.61, "charge": -0.6, "hydrogen_bonds_accepted": 0, "angle_from_the_leaving_atom": 125}, {"atoms": "Si2–F3", "group": "F", "length_ang": 1.644, "bond_order": 0.58, "charge": -0.59, "hydrogen_bonds_accepted": 1, "angle_from_the_leaving_atom": 123}, {"atoms": "Si2–F4", "group": "F", "length_ang": 1.678, "bond_order": 0.53, "charge": -0.64, "hydrogen_bonds_accepted": 0, "angle_from_the_leaving_atom": 92}, {"atoms": "Si2–O6", "group": "O(O)", "length_ang": 1.821, "bond_order": 0.49, "charge": -0.5, "hydrogen_bonds_accepted": 1, "angle_from_the_leaving_atom": 82}]}, {"point": "saddle 2", "what": "Between the two ends of its descents, Si2–O7 forms, H5–O6 forms, Si2–H5 breaks, O6–O7 breaks and H18 moves from O10 to O7.", "unstable_mode_per_cm": "568i", "that_mode_mostly_changes": ["H5–O6", "O6–O7"], "free_energy_at_25_C_kJ_per_mol": {"ωB97M-V": 96.0, "PBE0-D3(BJ)": 79.1, "r²SCAN-D4": 44.8, "LC-ωPBE-D3(BJ)": 111.5, "CCSD(T)": 93.2, "ωB97M-V in C-PCM": 107.3}, "energy_without_thermal_terms_by_ωB97M-V_kJ_per_mol": 46.7, "centre": "Si2", "centre's_charge": 1.88, "centre's_neighbours": [{"atoms": "Si2–H5", "group": "H, which leaves", "length_ang": 1.554, "bond_order": 0.56, "charge": -0.18}, {"atoms": "Si2–F1", "group": "F", "length_ang": 1.638, "bond_order": 0.58, "charge": -0.61, "hydrogen_bonds_accepted": 0, "angle_from_the_leaving_atom": 162}, {"atoms": "Si2–F3", "group": "F", "length_ang": 1.625, "bond_order": 0.59, "charge": -0.6, "hydrogen_bonds_accepted": 0, "angle_from_the_leaving_atom": 94}, {"atoms": "Si2–F4", "group": "F", "length_ang": 1.624, "bond_order": 0.6, "charge": -0.6, "hydrogen_bonds_accepted": 0, "angle_from_the_leaving_atom": 95}, {"atoms": "Si2–O6", "group": "O(O)", "length_ang": 1.7, "bond_order": 0.64, "charge": -0.52, "hydrogen_bonds_accepted": 1, "angle_from_the_leaving_atom": 66}, {"atoms": "Si2–O7", "group": "OH₂(O)", "length_ang": 2.911, "bond_order": 0.04, "charge": -0.4, "hydrogen_bonds_accepted": 0, "angle_from_the_leaving_atom": 95}], "other_changing_bonds": [{"atoms": "H5–O6", "length_ang": 1.774, "bond_order": 0.2}, {"atoms": "O6–O7", "length_ang": 1.657, "bond_order": 0.71}, {"atoms": "O7–H18", "length_ang": 1.064, "bond_order": 0.59}, {"atoms": "O10–H18", "length_ang": 1.434, "bond_order": 0.24}]}, {"point": "the products' complex", "molecules": "SiH₃O₂F₃ + H₃O⁺ + Cl⁻ + 2 H₂O", "free_energy_at_25_C_kJ_per_mol": {"ωB97M-V": -432.3, "PBE0-D3(BJ)": -427.5, "r²SCAN-D4": -434.5, "LC-ωPBE-D3(BJ)": -435.3, "CCSD(T)": -440.9, "ωB97M-V in C-PCM": -428.6}, "energy_without_thermal_terms_by_ωB97M-V_kJ_per_mol": -494.0, "centre": "Si2", "centre's_charge": 2.05, "centre's_neighbours": [{"atoms": "Si2–H5", "group": "H(O), which leaves", "length_ang": 2.237, "bond_order": 0, "charge": 0.43}, {"atoms": "Si2–F1", "group": "F", "length_ang": 1.623, "bond_order": 0.6, "charge": -0.6, "hydrogen_bonds_accepted": 0}, {"atoms": "Si2–F3", "group": "F", "length_ang": 1.669, "bond_order": 0.56, "charge": -0.63, "hydrogen_bonds_accepted": 0}, {"atoms": "Si2–F4", "group": "F", "length_ang": 1.624, "bond_order": 0.6, "charge": -0.6, "hydrogen_bonds_accepted": 0}, {"atoms": "Si2–O7", "group": "OH", "length_ang": 1.655, "bond_order": 0.71, "charge": -0.88, "hydrogen_bonds_accepted": 1}, {"atoms": "Si2–O10", "group": "OH₂", "length_ang": 1.844, "bond_order": 0.43, "charge": -0.7, "hydrogen_bonds_accepted": 0}]}], "barrier": {"at_25_C_kJ_per_mol": {"ωB97M-V": 96.0, "PBE0-D3(BJ)": 79.1, "r²SCAN-D4": 44.8, "LC-ωPBE-D3(BJ)": 111.5, "CCSD(T)": 93.2, "ωB97M-V in C-PCM": 107.3}, "range_over_the_methods_kJ_per_mol": 66.7, "that_range_as_percent_of_ωB97M-V's_barrier": 69, "by_ωB97M-V_it_runs": "from the separate reactants to saddle 2", "its_parts_by_ωB97M-V_kJ_per_mol": {"energy_in_a_vacuum": 110.4, "the_continuum": -63.8, "zero_point_energy": -0.5, "thermal_enthalpy": -0.2, "minus_T_times_entropy": 50.1}, "the_same_rise_by_the_structures'_B3LYP-D4_kJ_per_mol": 69.3}, "rates": [{"celsius": 25, "barrier_by_ωB97M-V_kJ_per_mol": 96.0, "log10_of_the_rate_per_second_with_1_mol_per_L_of_etchant_with_its_parts_together": {"ωB97M-V": -4.0, "PBE0-D3(BJ)": -1.1, "r²SCAN-D4": 5.0, "LC-ωPBE-D3(BJ)": -6.7, "CCSD(T)": -3.5, "ωB97M-V in C-PCM": -6.0}}, {"celsius": 80, "barrier_by_ωB97M-V_kJ_per_mol": 105.8, "log10_of_the_rate_per_second_with_1_mol_per_L_of_etchant_with_its_parts_together": {"ωB97M-V": -2.8, "PBE0-D3(BJ)": -0.3, "r²SCAN-D4": 4.8, "LC-ωPBE-D3(BJ)": -5.1, "CCSD(T)": -2.4, "ωB97M-V in C-PCM": -4.5}}], "other_minima": [{"point": "intermediate 2", "what": "an adduct", "molecules": "SiH₃OF₃ + H₂O₂ + Cl⁻ + H₃O⁺ + H₂O", "free_energy_at_25_C_kJ_per_mol": {"ωB97M-V": 30.6, "PBE0-D3(BJ)": 31.3, "r²SCAN-D4": 28.3, "LC-ωPBE-D3(BJ)": 31.5, "CCSD(T)": 36.0, "ωB97M-V in C-PCM": 39.1}, "energy_without_thermal_terms_by_ωB97M-V_kJ_per_mol": -26.9, "centre": "Si2", "centre's_charge": 1.8, "centre's_neighbours": [{"atoms": "Si2–H5", "group": "H, which leaves", "length_ang": 1.463, "bond_order": 0.84, "charge": -0.22}, {"atoms": "Si2–F1", "group": "F", "length_ang": 1.641, "bond_order": 0.58, "charge": -0.57, "hydrogen_bonds_accepted": 1, "angle_from_the_leaving_atom": 122}, {"atoms": "Si2–F3", "group": "F", "length_ang": 1.662, "bond_order": 0.56, "charge": -0.63, "hydrogen_bonds_accepted": 0, "angle_from_the_leaving_atom": 95}, {"atoms": "Si2–F4", "group": "F", "length_ang": 1.621, "bond_order": 0.61, "charge": -0.59, "hydrogen_bonds_accepted": 0, "angle_from_the_leaving_atom": 125}, {"atoms": "Si2–O10", "group": "OH₂", "length_ang": 1.916, "bond_order": 0.4, "charge": -0.7, "hydrogen_bonds_accepted": 0, "angle_from_the_leaving_atom": 85}]}], "net_reaction": {"about": "That bond's reaction with the neutral reagent, between separate molecules in the continuum with no explicit water, each at 1 mol/L but for water, which is pure. The path's own products may differ from these, as by taking up water. Against eight measured equilibria, ωB97M-V's net reactions are 28 kJ/mol (109%) too favourable for the four in which HF replaces a borate's OH, and 6 (47%) off on average for the rest.", "smiles": "F[SiH](F)F + OO >> O + O[Si](F)(F)F", "free_energy_at_25_C_kJ_per_mol": {"ωB97M-V": -442.5, "PBE0-D3(BJ)": -437.4, "r²SCAN-D4": -442.3, "LC-ωPBE-D3(BJ)": -442.9, "CCSD(T)": -455.8, "ωB97M-V in C-PCM": -440.4}, "energy_without_thermal_terms_by_ωB97M-V_kJ_per_mol": -458.6}, "other_saddles_or_held_points": {"about": "These are the structures' own B3LYP-D4 energies, with no thermal terms, above the reactants' complex. None is on the paths above.", "list": [{"between": ["the reactants' complex", "intermediate 2"], "is_a_saddle": false, "energy_kJ_per_mol": 16.6, "changing_bonds_ang": ["Si–O 3.37"]}, {"between": ["intermediate 1", "an adduct"], "is_a_saddle": true, "energy_kJ_per_mol": 39.2, "changing_bonds_ang": ["Si–O 3.27"]}, {"between": ["intermediate 2", "an adduct"], "is_a_saddle": true, "energy_kJ_per_mol": 40.1, "changing_bonds_ang": ["O–H 1.20", "O–H 1.21"]}, {"between": ["the reactants' complex", "an adduct"], "is_a_saddle": true, "energy_kJ_per_mol": 50.1, "changing_bonds_ang": ["Si–O 2.57"]}, {"between": ["the products' complex", "an adduct"], "is_a_saddle": true, "energy_kJ_per_mol": 62.3, "changing_bonds_ang": ["Si–H 1.53", "H–O 1.84", "O–O 1.62"]}]}, "starts_in_the_search": 8547, "series": ["Si–H, with F or SiH₃ on the centre, in which what changes is the number of SiH₃ groups on the centre", "Si–H, with F or GeH₃ on the centre, in which what changes is the number of GeH₃ groups on the centre", "Si–H, with H or F on the centre, in which what changes is the number of F groups on the centre", "Si–H, with OH or F on the centre, in which what changes is the number of F groups on the centre", "SiF₃–H with each etchant"], "structures_ang": {"the separate cluster": ["F 0.373 0.814 1.287", "Si -0.049 0.029 -0.030", "F 1.242 -0.058 -0.954", "F -0.407 -1.457 0.408", "H -1.159 0.673 -0.711"], "the reactants' complex": ["F 0.151 1.578 3.041", "Si -0.490 0.428 2.129", "F -1.497 1.127 1.108", "F -1.468 -0.318 3.165", "H 0.484 -0.526 1.650", "O 0.980 1.714 0.393", "O 2.383 1.428 0.278", "Cl 2.649 -1.606 -0.248", "O 0.005 -1.281 -1.500", "O -1.686 -1.690 0.386", "O -0.044 1.256 -2.106", "H -1.665 -2.608 0.702", "H 2.424 0.437 0.169", "H -0.699 -1.455 -0.772", "H -0.923 1.639 -2.264", "H -0.053 -0.307 -1.775", "H -2.610 -1.526 0.138", "H 0.926 -1.416 -1.071", "H 0.645 1.635 -0.537", "H 0.489 1.491 -2.884"], "saddle 1": ["F -3.021 0.265 0.602", "Si -2.087 -0.148 -0.653", "F -1.007 0.993 -1.064", "F -3.180 0.258 -1.817", "H -1.932 -1.552 -1.015", "O -0.673 -0.554 0.722", "O -1.035 -1.657 1.561", "Cl 3.218 0.899 1.515", "O 0.251 1.146 2.187", "O 1.805 -0.919 -0.340", "O 1.511 0.313 -2.530", "H -0.070 2.032 1.946", "H -1.747 -1.292 2.124", "H 2.343 -0.306 0.281", "H -0.268 0.269 1.413", "H 1.237 1.149 2.014", "H 1.715 -0.437 -1.262", "H 0.885 -0.947 0.042", "H 1.404 -0.277 -3.294", "H 0.654 0.765 -2.433"], "intermediate 1": ["F -3.071 -1.775 0.105", "Si -2.502 -0.299 -0.288", "F -1.476 -0.374 -1.571", "F -3.816 0.022 -1.280", "H -2.714 0.936 0.493", "O -1.113 -0.493 0.873", "O -0.315 -1.683 0.653", "Cl 3.050 0.504 2.149", "O 0.480 1.496 0.994", "O 2.013 -0.970 -0.242", "O 0.997 1.041 -1.560", "H 0.711 1.568 0.020", "H -0.319 -2.105 1.532", "H 2.473 -0.528 0.550", "H -0.169 0.686 1.027", "H 1.338 1.222 1.467", "H 1.755 -0.220 -0.873", "H 1.121 -1.312 0.121", "H 1.408 1.575 -2.258", "H 0.148 0.710 -1.911"], "saddle 2": ["F -1.987 -2.239 -0.599", "Si -2.503 -0.690 -0.478", "F -2.731 -0.474 -2.072", "F -3.916 -1.039 0.243", "H -2.554 0.826 -0.142", "O -1.149 -0.123 0.380", "O 0.078 -1.162 0.782", "Cl 2.119 1.524 -2.177", "O 0.520 1.993 0.215", "O 1.285 -1.358 -1.396", "O 1.584 0.606 2.135", "H 1.094 1.861 -0.640", "H 0.630 -0.561 1.368", "H 1.548 -0.455 -1.716", "H -0.250 1.367 0.139", "H 1.047 1.611 0.993", "H 0.689 -1.712 -2.077", "H 0.602 -1.243 -0.141", "H 2.540 0.429 2.134", "H 1.354 0.837 3.051"], "the products' complex": ["F -3.122 0.717 -0.375", "Si -2.040 -0.290 -1.046", "F -2.903 -0.349 -2.474", "F -2.178 -1.895 -0.838", "H -0.743 0.471 -2.702", "O 1.999 0.616 1.318", "O -0.672 0.326 -1.745", "Cl -0.413 2.186 2.104", "O 1.903 0.984 -1.147", "O -1.209 -0.282 0.599", "O 0.883 -1.785 1.244", "H 1.687 -0.336 1.395", "H 0.959 0.772 -1.361", "H 1.238 1.183 1.677", "H 2.014 0.808 0.274", "H 2.029 1.914 -1.395", "H -0.460 -0.919 0.791", "H -1.000 0.586 1.068", "H 1.252 -2.379 0.569", "H 0.777 -2.327 2.044"], "intermediate 2": ["F 2.077 -0.164 -0.102", "Si 2.037 -0.482 1.507", "F 3.627 -0.047 1.719", "F 2.313 -2.052 1.802", "H 1.523 0.482 2.480", "O -1.753 -0.961 -1.308", "O -1.058 -2.122 -0.827", "Cl -2.230 0.826 1.225", "O -0.587 2.642 -0.695", "O 0.201 -0.989 1.302", "O 0.236 0.664 -1.948", "H -2.017 -0.466 -0.479", "H -1.774 -2.770 -0.686", "H -1.160 3.226 -1.218", "H -0.098 1.560 -1.464", "H -1.180 2.200 -0.036", "H -0.513 -0.292 1.384", "H -0.102 -1.583 0.567", "H -0.518 0.006 -1.827", "H 0.977 0.322 -1.396"]}, "run_times": ["search by a learned potential (OrbMol-v2) plus a model of solvation, 2 runs (15 to 20 atoms): 351 to 940 s each on 16 vCPUs (AMD EPYC).", "convergence of saddles, with the descents to their ends, by B3LYP-D4 in C-PCM water, in PySCF, 7 runs (20 atoms): 329 to 984 s each on 8 vCPUs (AMD EPYC, Intel Xeon).", "relaxation of the lowest candidates by B3LYP-D4 in C-PCM water, in PySCF, 6 runs (20 atoms): 85 to 413 s each on 8 vCPUs (AMD EPYC, Intel Xeon).", "vibrations by B3LYP-D4 in C-PCM water, in PySCF, 7 runs (20 atoms): 221 to 476 s each on 16 vCPUs (AMD EPYC, Intel Xeon).", "def2-TZVPD single points in PySCF, in four functionals in SMD water, and in ωB97M-V also in C-PCM and a vacuum, 13 runs (3 to 20 atoms): 18 to 667 s each on 4 vCPUs (AMD EPYC, Intel Xeon).", "search by a learned potential (OrbMol-v2) plus a model of solvation, 4 runs (3 to 6 atoms): 10 to 93 s each on 4 vCPUs (AMD EPYC).", "relaxation of the lowest candidates by B3LYP-D4 in C-PCM water, in PySCF, 5 runs (3 to 15 atoms): 16 to 183 s each on 4 vCPUs (AMD EPYC).", "vibrations by B3LYP-D4 in C-PCM water, in PySCF, 5 runs (3 to 15 atoms): 7 to 344 s each on 4 vCPUs (AMD EPYC)."]}